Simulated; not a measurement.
{"formula": "CaCu3Mn3RuO12", "space_group": "R-3", "property": "Bader charges", "method": {"name": "r²SCAN+U (U = 3 eV on Cu and 1.7 eV on Mn), with Bader's analysis of the density", "program": "our DFT code", "known_error": "In our tests on over 100 crystals, our DFT code's and VASP's mean charges of an element differed by 0.01 e in the median, and by about 0.3 e at most, in perchlorates, where our DFT code's match a calculation with all the electrons."}, "notes": ["Sites are numbered by element in the order of the structure's list, and are given only where an element's atoms differ by 0.05 e or more.", "A Bader charge is not an oxidation state: in a salt it's usually smaller, and in an alloy it also counts how the atoms share the space.", "Our own script averages the atoms' charges, and gives any maximum of the density on a bond between two like atoms of a non-metal or metalloid to those atoms.", "Electrons between the atoms, as in an electride, count as an atom's unless the density has a maximum there.", "The remaining notes are on the crystal's structure and ground state.", "r²SCAN+U can choose the wrong magnetic order, or give one to a crystal that really has none."], "caution": "The crystal's structure or ground state is in some doubt; see the notes after the results.", "structure": {"cell": {"a": 10.331, "c": 6.317}, "sites": [["Ca", "3a", 0, 0, 0], ["Cu", "9e", 0.5, 0, 0], ["Mn", "9d", 0.5, 0, 0.5], ["Ru", "3b", 0, 0, 0.5], ["O", "18f", 0.0189, 0.1617, 0.6801], ["O", "18f", 0.0412, 0.2622, 0.082]], "relaxed_in": "r²SCAN+U (U = 3 eV on Cu and 1.7 eV on Mn)", "starting_structure": "a calculated one from the Materials Project"}, "values": {"mean_charges_e": {"Ca": 1.61, "Cu": 1.22, "Mn": 1.97, "Ru": 2.06, "O": -1.1}, "charges_of_unlike_sites_e": {"O1": -1.08, "O2": -1.13}, "mean_basin_volumes_Å3": {"Ca": 10.6, "Cu": 9.3, "Mn": 6.8, "Ru": 9.7, "O": 10.5}}, "ground_state": {"method": "r²SCAN+U", "program": "our DFT code", "energy_above_hull_meV_per_atom": 15, "magnetic_order": "ferrimagnetic"}, "notes_on_the_results": {"notes": ["The remaining notes are on the crystal's structure and ground state.", "The crystal comes out as a metal with its U, which suits insulators: a U favours moments, and an order of charges or orbitals that would open a gap can be missed.", "The ground state leaves out spin–orbit coupling, which is strong on Ru, and can change or remove the moments, and with them the order and any gap."]}, "run_times": {"this_property": ["Our DFT code, r²SCAN+U single point with Bader charges (20 atoms, 8×8×8 k-mesh, spin-polarised): 61 s on 16 vCPUs (AMD EPYC)."]}}